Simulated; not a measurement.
{"formula": "SrZrBi3", "space_group": "Pbcm", "property": "electric field gradients and quadrupole couplings", "method": {"name": "r²SCAN+rVV10", "program": "dft", "known_error": "In our tests on 74 crystals, 83 quadrupole couplings of various elements lay typically 10% from the measured ones, and within 25% four times in five, though small ones can be far off."}, "notes": ["The gradients are for atoms at rest. Vzz is the tensor's principal value of largest size. A coupling is the size of eQVzz/h, for the isotope's tabulated quadrupole moment Q (Stone, IAEA, INDC(NDS)-0833, 2021, and for Bi arXiv:2503.19488). A site's number counts its element's sites in the structure's order. The gradients are calculated with harder PAW data than usual, which can change the gradients at elements other than Bi by about a tenth.", "Spin–orbit coupling is left out, which can move the gradients at and beside Bi. In our tests it moved some heavy elements' by next to nothing, and Bi's in Bi₂Se₃ by over half."], "caution": "Some of these results are doubtful; see the notes after them.", "structure": {"cell": {"a": 14.466, "b": 6.548, "c": 6.658}, "sites": [["Sr", "4d", 0.1852, 0.0174, 0.25], ["Zr", "4c", 0.5893, 0.25, 0], ["Bi", "4c", 0.9942, 0.25, 0], ["Bi", "4d", 0.2766, 0.5087, 0.25], ["Bi", "4d", 0.4248, 0.1276, 0.25]], "relaxed_in": "r²SCAN+rVV10", "starting_structure": "a calculated one from the Alexandria database"}, "values": {"sites": {"Sr": {"Vzz_1e21_V_per_m2": -1.5, "asymmetry": 0.15, "isotope": "87Sr", "quadrupole_coupling_size_MHz": 11.1, "highest_NQR_line_MHz": 1.85}, "Zr": {"Vzz_1e21_V_per_m2": -7.07, "asymmetry": 0.24, "isotope": "91Zr", "quadrupole_coupling_size_MHz": 30.1, "highest_NQR_line_MHz": 8.92}, "Bi1": {"Vzz_1e21_V_per_m2": -97.1, "asymmetry": 0.04, "Vzz_axis": "along a", "isotope": "209Bi", "quadrupole_coupling_size_MHz": 990, "highest_NQR_line_MHz": 165}, "Bi2": {"Vzz_1e21_V_per_m2": 74.8, "asymmetry": 0.22, "Vzz_axis": "towards a neighbouring Bi", "isotope": "209Bi", "quadrupole_coupling_size_MHz": 763, "highest_NQR_line_MHz": 127}, "Bi3": {"Vzz_1e21_V_per_m2": 40.3, "asymmetry": 0.43, "Vzz_axis": "towards a neighbouring Bi", "isotope": "209Bi", "quadrupole_coupling_size_MHz": 411, "highest_NQR_line_MHz": 67.4}}}, "ground_state": {"method": "r²SCAN+rVV10", "program": "dft", "energy_above_hull_meV_per_atom": 48, "magnetic_order": "none"}, "notes_on_the_results": {"notes": ["By Löwdin's projections, Bi1's p orbital along the axis of Vzz holds 1.42 electrons, and the two across it 0.96 each on average; Bi2's p orbital along the axis of Vzz holds 1.02 electrons, and the two across it 1.31 each on average; Bi3's p orbital along the axis of Vzz holds 1.04 electrons, and the two across it 1.21 each on average. These counts move charge from anions to cations, so they compare only between sites with like neighbours, and to about 0.03 electron. In our tests such counts followed large changes of a gradient, but not always those of about 10%.", "At Sr and Zr, a coarser mesh of k-points may change the gradient by up to a quarter, or by 0.04 × 10²¹ V/m² where it is small."]}, "run_times": {"this_property": ["r²SCAN+rVV10 single point with electric field gradients, 2 runs (20 atoms, 800 eV cutoff): 35 s (168 k-points) and 3.0 min (294 k-points) on 16 vCPUs.", "r²SCAN+rVV10 single point (20 atoms, 168 k-points): 57 s on 16 vCPUs (Intel Xeon).", "Together these used 72 vCPU-minutes."]}}